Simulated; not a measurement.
{"formula": "La5Pd2Ga", "space_group": "I4/mcm", "property": "orbital make-up of the electronic states", "method": {"name": "r²SCAN, with Löwdin's projections of the states", "program": "our DFT code", "known_error": "In our tests on 61 crystals, our DFT code and VASP agreed within 0.05 eV on a centre and 1 point on a share nine times in ten, but another choice of orbitals often changes a share by 10 to 60% of itself, and typically moves a centre by 0.1 eV, or by 0.3 for an early metal's d and 0.7 for a metal's p."}, "notes": ["Our DFT code projects the states on free atoms' orbitals, made orthogonal by Löwdin's method, and our own script averages over energy, so counts and shares are approximate.", "A shell's centre is the mean energy of the middle 80% of its filled states, over all its element's atoms, and its marks are the means around their 10% and 90% points. Its count includes its share of the bonds, so a formally empty shell has one too.", "Energies are from the Fermi level, and states are counted down to −12 eV, or −17 for La 5d, Ga 4s and Ga 4p. A shell may have gaps between its marks, so its centre is a mean and needn't be a level. Weight in a distant band can pull a mark far out, and the centre too.", "Densities of states are of both spins, and are converged to about 5%, except beside narrow peaks and in dips. Those at the Fermi level are averaged over about 0.1 eV, so beside a steep edge they take in its tail.", "The rest of the states lies in shells that aren't named, such as most elements' outer s, or in no orbital, as between the atoms. Most metals' empty p shells aren't projected on, so their neighbours' counts and shares take in part of that weight.", "The d shell of La is wide enough to take in part of the neighbours' states, so its weight in the filled states and at the Fermi level can be too high.", "The f shell of La is empty in the free atom, so its count is mixed in from other states, and its weight in the filled states and at the Fermi level depends much on the projection."], "structure": {"cell": {"a": 8.162, "c": 13.677}, "sites": [["La", "4c", 0, 0, 0], ["La", "16l", 0.1622, 0.6622, 0.1451], ["Pd", "8h", 0.3702, 0.8702, 0], ["Ga", "4a", 0, 0, 0.25]], "relaxed_in": "r²SCAN", "starting_structure": "a calculated one from the Alexandria database"}, "values": {"filled_shells": {"La 5d": {"electrons_per_atom": 2.1, "centre_eV": -1.57, "lower_mark_eV": -4.1, "upper_mark_eV": -0.2}, "La 4f": {"electrons_per_atom": 0.1, "centre_eV": -1.44, "lower_mark_eV": -3.7, "upper_mark_eV": -0.2}, "Pd 4d": {"electrons_per_atom": 9.2, "centre_eV": -3.52, "lower_mark_eV": -4.0, "upper_mark_eV": -2.9}, "Ga 4s": {"electrons_per_atom": 1.2, "centre_eV": -5.84, "lower_mark_eV": -6.1, "upper_mark_eV": -4.8}, "Ga 4p": {"electrons_per_atom": 2.2, "centre_eV": -1.21, "lower_mark_eV": -2.2, "upper_mark_eV": -0.4}}, "states_at_the_fermi_level_per_eV_per_atom": 0.6, "mean_states_per_eV_per_atom_in_ranges_from_the_fermi_level": {"−1.5 to 0 eV": 0.83, "−0.3 to 0 eV": 0.86, "0 to 0.3 eV": 1.06, "0 to 1.5 eV": 1.42}, "shares_at_the_fermi_level_percent": {"La 5d": 68, "Ga 4p": 9, "La 4f": 8, "Pd 4d": 4, "the rest": 11}, "states_at_the_fermi_level_per_eV_per_atom_of_its_element": {"La 5d": 0.65, "La 4f": 0.074, "Pd 4d": 0.087, "Ga 4s": 0.02, "Ga 4p": 0.41}}, "ground_state": {"method": "r²SCAN", "program": "our DFT code", "energy_above_hull_meV_per_atom": 27, "magnetic_order": "none"}, "notes_on_the_results": {"notes": ["Within 1.5 eV of the Fermi level the density of states, per eV and atom and averaged over about 0.1 eV, is highest (1.84) at +0.50 eV. Within 1.5 eV of the Fermi level it is lowest (0.53) at −0.85 eV."]}, "run_times": {"this_property": ["Our DFT code, r²SCAN single point with density of states (16 atoms, 5×5×5 k-mesh, 10×10×10 k-mesh for the density of states): 59 s on 16 vCPUs (AMD EPYC)."]}}